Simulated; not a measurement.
{"formula": "RhAs3", "space_group": "Im-3", "property": "relaxed structure and ground state", "method": {"name": "PBE+D3", "program": "dft", "in_general": "The crystal is relaxed with density functional theory in a plane-wave PAW code, using PBE+D3, with spin. That is PBE, a GGA functional, with the D3(BJ) correction for dispersion forces. DFT starts from a learned potential's guess (PET-MAD or PET-OMat) where that lies near the starting structure, and from the starting structure too where the guess goes far. A few collinear magnetic orders are tried wherever a moment survives, and the relaxation keeps the starting symmetry unless such an order lowers it. All this is at 0 K, for perfectly ordered crystals, without zero-point energy, spin–orbit coupling or a Hubbard U."}, "structure": {"cell": {"a": 8.473}, "sites": [["Rh", "8c", 0.25, 0.25, 0.25], ["As", "24g", 0, 0.1464, 0.3484]], "relaxed_in": "PBE+D3", "starting_structure": "a measured one from the Crystallography Open Database", "before_relaxation": {"space_group": "Im-3", "cell": {"a": 8.451}, "sites": [["Rh", "8c", 0.25, 0.25, 0.25], ["As", "24g", 0, 0.1459, 0.3483]]}}, "values": {"volume_Å3_per_atom": 19.01, "density_g_per_cm3": 7.15, "formation_energy_eV_per_atom": -0.428, "band_gap_eV": 0.0, "magnetic_order": "none"}, "measured": ["Measured at an unlisted temperature: a = 8.451 Å (Acta Chemica Scandinavica A 28, 99, 1974; COD 9015095). The relaxed volume is 0.8% larger. In the measured cell, the relaxed fractional coordinates put every atom within 0.01 Å of its measured place."], "notes_on_the_results": {"notes": ["Relaxed RhAs₃: space group Im-3, 16 atoms in the primitive cell, 19.01 Å³ per atom, 7.15 g/cm³", "Neighbours: Rh has 6 As at 2.44 Å [RhAs₆ octahedron, angles 84 to 96°]. As has 2 Rh at 2.44 Å and 2 As at 2.48 and 2.57 Å.", "Formation energy: −0.428 eV per atom, from fcc Rh (space group Fm-3m) and grey As (space group R-3m).", "Magnetism: no moments survive from a start with parallel spins.", "Band gap (PBE+D3): none, or under 0.05 eV, as the valence and conduction bands touch or nearly do. They are at most 0.01 eV apart, and the search goes no further. The density of states at the Fermi level, averaged over about 0.1 eV, is under 0.02 per eV per atom."]}, "run_times": {"this_calculation": ["PBE+D3 single point, 4 runs (16 atoms): from 5 s (3×3×3 k-mesh, spin-polarised) to 7 s (5×5×5 k-mesh, spin-polarised, light settings) on 4 vCPUs (AMD EPYC), summing to 24 s.", "PBE+D3 relaxation (16 atoms, 5×5×5 k-mesh, 5 steps): 8 s on 4 vCPUs (AMD EPYC).", "PBE+D3 single point with band energies, 2 runs (16 atoms, 6×6×6 k-mesh): 7 s (bands at 2 k-points) and 15 s (bands at 59 k-points) on 4 vCPUs (AMD EPYC).", "PBE+D3 single point with band energies (16 atoms, 6×6×6 k-mesh, bands at 151 k-points): 23 s on 16 vCPUs (Intel Xeon).", "s-dftd3, D3 dispersion energies at several volumes (16 atoms): 2 s on 4 vCPUs (AMD EPYC).", "Together these used 9.9 vCPU-minutes."]}}